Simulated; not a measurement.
{"formula": "VFeP", "space_group": "Pnma", "property": "surface energy and work function", "of": {"face": "(1 0 0)", "termination": "V, with Fe at 0.70 Å beneath it as cut"}, "method": {"name": "r²SCAN on a slab", "program": "dft"}, "notes": ["The cut breaks 26.0 V–Fe (2.64 to 2.73 Å), 17.3 V–P (2.48 Å), 17.3 V–V (2.92 to 3.09 Å), 8.7 Fe–Fe (2.56 Å) and 8.7 Fe–P (2.21 Å) bonds per nm², for the two new faces together.", "The slab is bare and stoichiometric. A learned potential (PET-OMat) chose its cut and starting positions, from which r²SCAN relaxed it."], "caution": "Some of these results are doubtful; see the notes after them.", "values": {"surface_energy_J_per_m2": null, "work_function_eV": null}, "structure": {"cell": {"a": 5.856, "b": 3.486, "c": 6.623}, "sites": [["V", "4c", 0.0234, 0.25, 0.1761], ["Fe", "4c", 0.1428, 0.25, 0.5628], ["P", "4c", 0.2707, 0.25, 0.8782]], "relaxed_in": "r²SCAN", "starting_structure": "a calculated one from the Materials Project", "slab": {"atoms": 24, "thickness_A": 11.7, "surface_cell": {"a": 3.49, "b": 6.62, "gamma": 90.0}}}, "ground_state": {"method": "r²SCAN", "program": "dft", "energy_above_hull_meV_per_atom": 0, "magnetic_order": "antiferromagnetic"}, "notes_on_the_results": {"notes": ["Those differ slightly, which adds to the error of any difference between the runs, and can by itself fail a check.", "The slab, or the cell that it's set against, may not have kept the crystal's state of spins and orbitals. So its figures are unreliable, and none is given as a value.", "The remaining notes are on the crystal's structure and ground state.", "Learned potentials relaxed some other structures of this formula and put them higher, and DFT didn't calculate them, so one may still be lower.", "DFT often gives a metal weak moments that the real one lacks, so this one's may not be real."], "on_the_method": {"known_error": "None applies, since it gives no value."}}, "run_times": {"this_property": ["The learned potential PET-OMat, first guess at the structure, which DFT may not use (12 atoms): 9 s on 4 vCPUs (AMD EPYC).", "The learned potential PET-OMat, screening and relaxations of candidate slabs, 3 runs (at most 96 atoms): from 39 s (1 face) to 3.3 min (13 faces) on 16 vCPUs (AMD EPYC), summing to 5.6 min.", "r²SCAN relaxation in a fixed cell (60 atoms, 24 k-points, spin-polarised, cell with vacuum, 9 steps): 9.0 min on 16 vCPUs (AMD EPYC).", "r²SCAN single point, 6 runs (spin-polarised): from 60 s (12 atoms, 1,728 k-points) to 4.7 min (60 atoms, 54 k-points, cell with vacuum) on 16 vCPUs (AMD EPYC), summing to 12 min.", "r²SCAN relaxation in a fixed cell, with its SCF unconverged, 2 runs (24 atoms, spin-polarised, cell with vacuum): 16 min (77 k-points, 3 steps) and 46 min (66 k-points, 8 steps) on 16 vCPUs (AMD EPYC).", "r²SCAN relaxation in a fixed cell (24 atoms, 77 k-points, spin-polarised, cell with vacuum, 10 steps): 70 min on 16 vCPUs (AMD EPYC).", "r²SCAN relaxation in a fixed cell (24 atoms, 66 k-points, spin-polarised, cell with vacuum, 15 steps): 91 min on 32 vCPUs (AMD EPYC).", "Together these used 91 vCPU-hours.", "These runs were for 3 cuts of its faces together."]}}